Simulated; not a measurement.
{"guest": "Ru", "face": "Ir(100)", "about": "Ru in place of Ir, from the face inwards. That bears on whether it gathers at the face of a growing film of Ir, or is buried in it. The real clean face rebuilds into a denser layer, for which this cell has no room.", "method": "Plane-wave PAW DFT in VASP 6.6.1, with its usual datasets at 450 eV. rev-vdW-DF2 made the structures, from the proposals of the learned potential PET-MAD. RPBE, BEEF-vdW and r²SCAN+rVV10 are single points on those, with all lengths scaled to each one's own lattice. The face is an ideal one, in a small cell with no other defect, and energies are electronic unless they say otherwise. The slab is Ir48, 9.6 Å thick with its lowest 16 atoms held, in a cell of 0.60 nm² by 23.2 Å. Its k-mesh is 3×3 for structures and 5×5 for energies, which are extrapolated from a Gaussian smearing of 0.2 eV, and have a dipole correction. The slab's runs have no spin, and each state was tested for a magnet from one start in rev-vdW-DF2. Against rev-vdW-DF2's, lengths are +0.7% in RPBE, +0.6% in BEEF-vdW, -0.4% in r²SCAN+rVV10. The guest is counted from solid Ru, and the atom that it replaces from solid Ir.", "search": "One Ir atom was replaced in each of 3 of its planes. At each site, PET-MAD relaxed 32 starts up to 1.5 Å off the site, and DFT the lowest one or two that stayed within 2.4 Å of it and left the other atoms on theirs. Any structure in which whole planes of the film had slid was set aside, even if lower, since these values are for the unfaulted film. The guest may be lower between the atoms, on top of the face, or where a neighbour has filled the site, none of which is sought here, and nor is any barrier.", "known_errors": ["Our check against measurements, mostly quoted ones, had only lone atoms in pure metals, with no halogen and only two on a lattice site. It added the interstitials' zero-point energies. For the deepest H's energy against the enthalpy of solution in the bulk, in 14 cases (H), rev-vdW-DF2 was off by a mean 0.11 eV (24% of their mean size), and by 21% in the changes between them, which met our mark. The first figure is 42% in RPBE, 52% in BEEF-vdW and 23% in r²SCAN+rVV10. For the face's state against the deepest, beside the enthalpy of segregation, in 15 cases (C, S, Si and H), rev-vdW-DF2 was off by a mean 0.29 eV (23% of their mean size), and by 56% in the changes between them, which missed our mark. The first figure is 25% in RPBE, 25% in BEEF-vdW and 30% in r²SCAN+rVV10. Those on a lattice site were off by 0.70 eV (50%) and 0.75 eV (79%), against measurements that we had marked beforehand as weak.", "In random samples, the differences between a case's states and tops moved by a mean 0.01 eV (1% of their mean size) and at most 0.10 eV, in 174 cases, with two more k-points each way in rev-vdW-DF2. Lone atoms' formation energies then moved by a mean 0.01 eV (1% of their mean size) and at most 0.14 eV, in 171 cases. The Bader charges' grid wasn't tested.", "Our DFT code, a second code with its own datasets, differed on the energies between states and tops by a mean 0.02 eV (1% of their mean size) and at most 0.14 eV, in 122 cases, and in r²SCAN+rVV10 by a mean 0.02 eV (1% of their mean size) and at most 0.15 eV, in 122 cases. It didn't repeat the formation energies.", "On lattice sites, a larger slab moved those differences in rev-vdW-DF2 by a mean 0.11 eV (13% of their mean size) and at most 0.53 eV, in 18 cases, and the formation energies by a mean 0.09 eV (5% of their mean size) and at most 0.59 eV, in 20 cases.", "Between the atoms, a larger slab moved those differences in rev-vdW-DF2 by a mean 0.08 eV (4% of their mean size) and at most 0.37 eV, in 9 cases, and the formation energies by a mean 0.05 eV (4% of their mean size) and at most 0.20 eV, in 9 cases.", "With three times the starts, on the same potential, 1 of 119 states and 1 of 15 tops were new or over 0.05 eV lower."], "sites": [{"site_under_the_outermost_atoms_Å": 0.0, "the_guest_lies": "in the site", "formation_energy_eV": {"rev-vdW-DF2": 0.12, "RPBE": 0.12, "BEEF-vdW": 0.11, "r²SCAN+rVV10": 0.13, "range": "0.02 eV, 17% of their mean size", "signs": "agree"}, "energy_over_that_at_3.8_Å_eV": {"rev-vdW-DF2": 0.22, "RPBE": 0.23, "BEEF-vdW": 0.22, "r²SCAN+rVV10": 0.24, "range": "0.02 eV, 9% of their mean size", "signs": "agree"}, "in_rev-vdW-DF2": {"move_off_the_site_Å": 0.01, "height_over_the_clean_face's_outermost_atoms_Å": 0.0, "nearest_neighbours_Å": {"Ir": [2.63, 2.63, 2.63, 2.63, 2.74, 2.74, 2.74, 2.74]}, "bader_charge_e": 0.26, "largest_move_of_a_film_atom_Å": 0.02, "it_and_its_neighbours_Å": "Ru 0.00 0.00 0.00; Ir 0.00 1.92 -1.81; Ir 0.00 -1.92 -1.81; Ir -1.92 0.00 -1.81; Ir 1.92 0.00 -1.81; Ir -1.93 -1.93 0.00; Ir 1.93 -1.93 0.00; Ir -1.93 1.93 0.00; Ir 1.93 1.93 0.00"}}, {"site_under_the_outermost_atoms_Å": 1.8, "the_guest_lies": "in the site", "formation_energy_eV": {"rev-vdW-DF2": -0.22, "RPBE": -0.22, "BEEF-vdW": -0.21, "r²SCAN+rVV10": -0.23, "range": "0.02 eV, 9% of their mean size", "signs": "agree"}, "energy_over_that_at_3.8_Å_eV": {"rev-vdW-DF2": -0.11, "RPBE": -0.11, "BEEF-vdW": -0.11, "r²SCAN+rVV10": -0.12, "range": "0.01 eV, 9% of their mean size", "signs": "agree"}, "in_rev-vdW-DF2": {"move_off_the_site_Å": 0.01, "height_over_the_clean_face's_outermost_atoms_Å": -1.81, "nearest_neighbours_Å": {"Ir": [2.64, 2.64, 2.64, 2.64, 2.72, 2.72, 2.72, 2.72, 2.74, 2.74, 2.74, 2.74]}, "bader_charge_e": 0.38, "largest_move_of_a_film_atom_Å": 0.01, "it_and_its_neighbours_Å": "Ru 0.00 0.00 -1.81; Ir -1.92 0.00 -0.01; Ir 0.00 1.92 -0.01; Ir 0.00 -1.92 -0.01; Ir 1.92 0.00 -0.01; Ir -1.92 1.92 -1.83; Ir 1.92 1.92 -1.83; Ir 1.92 -1.92 -1.83; Ir -1.92 -1.92 -1.83; Ir 1.92 0.00 -3.76; Ir 0.00 -1.92 -3.76; Ir 0.00 1.92 -3.76; Ir -1.92 0.00 -3.76"}}, {"site_under_the_outermost_atoms_Å": 3.8, "the_guest_lies": "in the site", "formation_energy_eV": {"rev-vdW-DF2": -0.11, "RPBE": -0.11, "BEEF-vdW": -0.1, "r²SCAN+rVV10": -0.12, "range": "0.02 eV, 18% of their mean size", "signs": "agree"}, "in_rev-vdW-DF2": {"move_off_the_site_Å": 0.01, "height_over_the_clean_face's_outermost_atoms_Å": -3.78, "nearest_neighbours_Å": {"Ir": [2.71, 2.71, 2.71, 2.71, 2.72, 2.72, 2.72, 2.72, 2.73, 2.73, 2.73, 2.73]}, "bader_charge_e": 0.3, "largest_move_of_a_film_atom_Å": 0.01, "it_and_its_neighbours_Å": "Ru 0.00 0.00 -3.78; Ir -1.92 0.00 -5.69; Ir 1.92 0.00 -5.69; Ir 0.00 1.92 -5.69; Ir 0.00 -1.92 -5.69; Ir 1.92 1.92 -3.77; Ir 1.92 -1.92 -3.77; Ir -1.92 -1.92 -3.77; Ir -1.92 1.92 -3.77; Ir 0.00 1.92 -1.84; Ir -1.92 0.00 -1.84; Ir 1.92 0.00 -1.84; Ir 0.00 -1.92 -1.84"}}], "run_times": ["rev-vdW-DF2 single points on a crystal at several volumes in VASP, 2 runs (1 to 2 atoms): 359 to 370 s each on 16 vCPUs (AMD EPYC).", "RPBE single points on a crystal at several volumes in VASP, 2 runs (1 to 2 atoms): 35 to 45 s each on 16 vCPUs (AMD EPYC).", "BEEF-vdW single points on a crystal at several volumes in VASP, 2 runs (1 to 2 atoms): 226 to 384 s each on 16 vCPUs (AMD EPYC, Intel Xeon).", "r²SCAN+rVV10 single points on a crystal at several volumes in VASP, 2 runs (1 to 2 atoms): 80 to 132 s each on 16 vCPUs (AMD EPYC).", "a search with the learned potential PET-MAD, 4 runs (48 atoms): 30 to 49 s each on 16 vCPUs (AMD EPYC, Intel Xeon).", "rev-vdW-DF2 relaxation of a slab in VASP, with the learned potential PET-MAD choosing the steps, 5 runs (48 atoms): 338 to 837 s each on 16 vCPUs (AMD EPYC, Intel Xeon).", "rev-vdW-DF2 single point on a slab in VASP, with Bader's charges by critic2, 4 runs (48 atoms): 395 to 453 s each on 16 vCPUs (AMD EPYC).", "RPBE, BEEF-vdW and r²SCAN+rVV10 single points on a slab in VASP, 4 runs (48 atoms): 1,902 to 3,878 s each on 16 vCPUs (AMD EPYC, Intel Xeon).", "rev-vdW-DF2 test for spin in VASP, 4 runs (48 atoms): 956 to 1,340 s each on 16 vCPUs (AMD EPYC, Intel Xeon)."]}